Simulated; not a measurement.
{"formula": "EuNiGe3", "space_group": "I4mm", "property": "relaxed structure and formation energy", "method": {"name": "r²SCAN", "program": "dft", "known_error": "On alloys and other crystals with few anions or none in our tests, it missed measured formation enthalpies by 0.05 eV per atom and volumes by 1.5% on average. Its competing phases and elements may have used one too. Put on one zero, their energies agreed within 0.13 meV per atom in nine of ten, but about one magnetic run in fifty ended in another state."}, "notes": ["A learned potential took the relaxation's first steps, and DFT finished it. No distortion of lower symmetry was looked for, except any that an order of spins or orbitals brings, so the crystal may be unstable against one.", "The hull is built from a list of measured and predicted phases of these elements, in the same method. Most of those were relaxed by a learned potential and then loosely by DFT, which in a few left the potential's cell as it was.", "In our tests the cohesive energies of 22 transition metals missed by 0.4 eV per atom on average, and a compound carries its elements' errors in proportion.", "The states at the Fermi level are averaged over about 0.1 eV.", "A label such as Ge1 counts that element's sites, in the structure's order.", "r²SCAN puts Eu's filled 4f levels too high, which narrows the gap of a compound of divalent Eu or closes it, and its volume can be 5% too small.", "r²SCAN can choose the wrong magnetic order in a metal."], "caution": "Some of these results are doubtful; see the notes after them.", "structure": {"cell": {"a": 4.327, "c": 9.813}, "sites": [["Eu", "2a", 0, 0, 0], ["Ni", "2a", 0, 0, 0.3434], ["Ge", "2a", 0, 0, 0.5801], ["Ge", "4b", 0, 0.5, 0.2453]], "relaxed_in": "r²SCAN", "before_relaxation": {"source": "a calculated one from the Materials Project", "space_group": "I4mm", "cell": {"a": 4.332, "c": 9.813}, "sites": [["Eu", "2a", 0, 0, 0], ["Ni", "2a", 0, 0, 0.3443], ["Ge", "2a", 0, 0, 0.5816], ["Ge", "4b", 0, 0.5, 0.2457]]}}, "values": {"formation_energy_eV_per_atom": -0.532, "energy_above_hull_meV_per_atom": 0, "cohesive_energy_eV_per_atom": 4.23, "band_gap_eV": 0.0, "states_at_fermi_level_per_eV_per_atom": 0.42, "unenhanced_sommerfeld_coefficient_mJ_per_K2_per_mol_of_atoms": 0.99, "density_g_per_cm3": 7.75, "volume_Å3_per_atom": 18.37, "magnetic_order": "antiferromagnetic", "kind_of_order_is_decided_in_this_method": false, "net_moment_μB_per_formula_unit": 0.0, "dimensions_of_bonding": 3, "is_polar": true, "nearest_neighbours_Å": {"Ni–Ge": 2.32, "Eu–Ge": 3.16}, "neighbours": {"Eu": "12 Ge (4 at 3.16, 4 at 3.24 and 4 at 3.31 Å) and 5 Ni (1 at 3.37 and 4 at 3.42 Å)", "Ni": "5 Ge (1 at 2.32 and 4 at 2.37 Å) and 5 Eu (1 at 3.37 and 4 at 3.42 Å)", "Ge1": "1 Ni at 2.32 Å, 4 Ge at 2.70 Å and 4 Eu at 3.16 Å", "Ge2": "2 Ni at 2.37 Å (132° apart), 2 Ge at 2.70 Å and 4 Eu (2 at 3.24 and 2 at 3.31 Å) [4 more Ge at 3.06 Å]"}, "lowest_mixture_of_other_formulas": [{"formula": "EuNiGe2", "space_group": "Cmcm", "share_of_atoms": 0.8, "formation_energy_eV_per_atom": -0.658, "structure_is_from": "the Materials Project"}, {"formula": "Ge", "share_of_atoms": 0.2}], "energy_above_that_mixture_meV_per_atom": -5}, "measured": ["The measured magnetic order of its Eu atoms is antiferromagnetic, helical, with k about (0.25, 0.05, 0), at 1.9 K, by small-angle neutron scattering, on a single crystal (Singh et al., Nature Communications, 2023).", "The measured Néel temperature of its Eu atoms is 13.2 K, by susceptibility and heat capacity, on a single crystal (Maurya et al., arXiv:1402.0094, 2014).", "The measured Weiss temperature is 5.3 K, by a Curie–Weiss fit, on a polycrystal (Goetsch et al., arXiv:1211.3705, 2012).", "The measured Weiss temperature is 3.4 K, along a, from the magnetic susceptibility, on a single crystal (Maurya et al., arXiv:1402.0094, 2014).", "The measured Weiss temperature is 5.1 K, along c, from the magnetic susceptibility, on a single crystal (Maurya et al., arXiv:1402.0094, 2014).", "The measured valence of the f ion is about 2.10, at 30 K, by hard x-ray photoemission, on a single crystal (Utsumi et al., arXiv:1712.04822, 2017).", "The measured effective moment of the f ion is 7.83 μB, fitted above 50 K, from a Curie–Weiss fit, on a polycrystal (Goetsch et al., arXiv:1211.3705, 2012).", "The measured heat capacity is 24.4 J/(K·mol of atoms), at 300 K, by calorimetry (Goetsch et al., arXiv:1211.3705, 2012).", "The measured hyperfine field of its Eu atoms is 30.6 T, at 4.2 K, by Mössbauer spectroscopy (Maurya et al., arXiv:1402.0094, 2014).", "A real order can be non-collinear, or repeat over a longer distance than any of the few arrangements that are calculated.", "Measured: band gap 0 eV (metallic, no gap).", "Measured: saturation moment per atom 1.4 μB (BaNiSn3-type tetragonal, single crystal, in a saturating field, 1.8 K, single-crystal magnetisation)."], "notes_on_the_results": {"notes": ["The formation energy is relative to distorted bcc Eu (antiferromagnetic in r²SCAN), ferromagnetic fcc Ni and diamond Ge.", "Learned potentials relaxed some other structures of this formula and put them higher, and DFT didn't calculate them, so one may still be lower. The nearest is in space group Cmmm, and is estimated to lie about 15 meV per atom higher.", "The relaxed crystal is itself among the listed phases, one from the Materials Project, and the Materials Project or the COD lists a sample in its space group.", "The magnetic order is undecided, since the lowest states are too close to rank with confidence."]}, "run_times": {"relaxation_and_ground_state": ["r²SCAN single point, 5 runs (spin-polarised): from 11 s (5 atoms, 128 k-points) to 40 s (10 atoms, 256 k-points, light settings) on 4 vCPUs (AMD EPYC), summing to 2.1 min.", "r²SCAN single point, 2 runs (10 atoms, spin-polarised): 17 s (256 k-points, light settings) and 22 s (486 k-points) on 16 vCPUs (AMD EPYC).", "r²SCAN relaxation (5 atoms, 400 k-points, spin-polarised, 5 steps): 25 s on 4 vCPUs (AMD EPYC).", "r²SCAN single point with band energies (10 atoms, 486 k-points, bands at 126 k-points, spin-polarised): 30 s on 16 vCPUs (AMD EPYC).", "Together these used 28 vCPU-minutes."]}}